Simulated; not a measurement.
{"formula": "YSc2", "space_group": "Cmcm", "property": "a calculation that gave no result", "of": {"calculation": "magnetocrystalline anisotropy", "settings": {"functional": "r2SCAN", "self-consistent": false}}, "method": {"name": "magnetocrystalline anisotropy, for the crystal as relaxed in r²SCAN", "program": "dft"}, "notes": ["The remaining notes are on the crystal's structure and ground state.", "r²SCAN can give a metal moments that are too large, or that the real one lacks, and can choose the wrong order."], "structure": {"cell": {"a": 3.418, "b": 17.701, "c": 5.513}, "sites": [["Y", "4c", 0, 0.1101, 0.25], ["Sc", "4c", 0, 0.4439, 0.25], ["Sc", "4c", 0, 0.7789, 0.25]], "relaxed_in": "r²SCAN", "starting_structure": "a calculated one from the Alexandria database"}, "ground_state": {"method": "r²SCAN", "program": "dft", "energy_above_hull_meV_per_atom": 40, "magnetic_order": "ferromagnetic"}, "notes_on_the_results": {"notes": ["The anisotropy is not settled, since the spins' response to spin–orbit coupling could not be solved."]}, "run_times": {"this_calculation": ["r²SCAN single point with force-theorem magnetic anisotropy, stopped by an error (6 atoms, 288 k-points, spin-polarised): 51 s on 16 vCPUs (Intel Xeon)."]}}